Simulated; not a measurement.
{"formula": "Ni2PdBi4", "space_group": "C2/m", "property": "Bader charges", "method": {"name": "r²SCAN, with Bader's analysis of the density", "program": "our DFT code", "known_error": "In our tests on over 100 crystals, our DFT code's and VASP's mean charges of an element differed by 0.01 e in the median, and by about 0.3 e at most, in perchlorates, where our DFT code's match a calculation with all the electrons."}, "notes": ["A Bader charge is not an oxidation state: in a salt it's usually smaller, and in an alloy it also counts how the atoms share the space.", "Our own script averages the atoms' charges, and gives any maximum of the density on a bond between two like atoms of a non-metal or metalloid to those atoms.", "Electrons between the atoms, as in an electride, count as an atom's unless the density has a maximum there.", "The values leave out spin–orbit coupling."], "values": {"mean_charges_e": {"Ni": -0.26, "Pd": -0.42, "Bi": 0.23}, "mean_basin_volumes_Å3": {"Ni": 14.6, "Pd": 19.6, "Bi": 27.9}}, "structure": {"cell": {"a": 13.1, "b": 4.089, "c": 7.004, "beta": 121.25}, "sites": [["Ni", "4i", 0.2486, 0, 0.2549], ["Pd", "2a", 0, 0, 0], ["Bi", "4i", 0.1362, 0, 0.4801], ["Bi", "4i", 0.3642, 0, 0.0356]], "relaxed_in": "r²SCAN", "starting_structure": "a calculated one from the Alexandria database"}, "ground_state": {"method": "r²SCAN", "program": "our DFT code", "energy_above_hull_meV_per_atom": 18, "magnetic_order": "none"}, "notes_on_the_results": {"notes": ["The remaining notes are on the crystal's structure and ground state.", "Spin–orbit coupling takes the ground state's density of states at the Fermi level from 0.44 to 0.53 per eV per atom."]}, "run_times": {"this_property": ["Our DFT code, r²SCAN single point with Bader charges (7 atoms, 540 k-points): 31 s on 4 vCPUs (AMD EPYC)."]}}